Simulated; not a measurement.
{"formula": "TeO2", "space_group": "P4_12_12", "property": "a dopant's or impurity's charge states, levels and formation energy", "of": {"defect": "interstitial Ta"}, "series": ["Guests between the atoms in TeO2 (P4_12_12)", "Ta between the atoms in different crystals"], "results": {"r²SCAN": {"method": {"name": "r²SCAN supercell at one k-point, searched from several starting structures in PBEsol, corrected for its size, and set against HSE06's band edges", "program": "VASP 6.6.1 for the supercells and the alignment of the band edges, and our DFT code for the host's permittivities, gap in HSE06 and competing phases, with our own scripts for the search, the relaxations and the size correction", "known_error": "As it's run here, against 10 measured levels of interstitials (all in Si or Ge), this method was 0.08 eV off on average, or 7% of the gap (18% at worst), where guessing mid-gap is 27% off. Any that it didn't find in the gap (2) count as at its edge. That passed our mark. As it's run here, against 33 measured levels of 4d and 5d metals on a site (21 in Si or Ge), this method was 0.18 eV off on average, or 14% of the gap (35% at worst), and mostly too high, where guessing mid-gap is 26% off. Any that it didn't find in the gap (5) count as at its edge. That passed our mark. The tests of the method as it's run here weren't blind: the calculation, and our rules for which values count, were refined after results on those cases had been seen, though nothing was fitted to them. Formation energies were checked only for 8 interstitial 3d metals in Si, and were 0.43 eV (16%) from measured ones on average, and mostly too low.", "formation_energies": "They are VASP's, and aren't shifted to our DFT code's, since no repeat in that code gave one. Only one of the host's elements is set by our DFT code's formation energy of the host. VASP's PAW files here are lighter, and on 247 binary compounds such files' formation energies differed from our DFT code's by 2% on average, but by up to 0.6 eV an ion in oxides."}, "values": {"stable_charges": null, "transition_levels": null, "formation_energy_with_fermi_level_at_valence_band_top_eV": null, "formation_energy_with_fermi_level_in_mid_gap_eV": null}}, "HSE06": {"method": {"name": "HSE06 supercell at one k-point, with the atoms relaxed from where r²SCAN left them after a search in PBEsol, and also from where the other hybrid did, and corrected for its size", "program": "Our DFT code, after the semilocal runs in VASP 6.6.1, with our own scripts for the search, the relaxations and the size correction", "known_error": "As it's run here, against 9 measured levels of interstitials (all in Si or Ge), this method was 0.13 eV off on average, or 12% of the gap (28% at worst), where guessing mid-gap is 26% off. Any that it didn't find in the gap (2) count as at its edge. That missed our pass mark, since it lacked over a fifth of the levels. It gave no value for 1 more. As it's run here, against 33 measured levels of 4d and 5d metals on a site (21 in Si or Ge), this method was 0.12 eV off on average, or 10% of the gap (32% at worst), and mostly too high, where guessing mid-gap is 26% off. Any that it didn't find in the gap (6) count as at its edge. That passed our mark. The tests of the method as it's run here weren't blind: the calculation, and our rules for which values count, were refined after results on those cases had been seen, though nothing was fitted to them."}, "values": {"stable_charges": null, "transition_levels": null}}, "DD-RSH-CAM": {"method": {"name": "DD-RSH-CAM supercell at one k-point, with the atoms relaxed from where r²SCAN left them after a search in PBEsol, and also from where the other hybrid did, and corrected for its size", "program": "Our DFT code, after the semilocal runs in VASP 6.6.1, with our own scripts for the search, the relaxations and the size correction", "known_error": "As it's run here, against 9 measured levels of interstitials (all in Si or Ge), this method was 0.23 eV off on average, or 20% of the gap (54% at worst), and mostly too high, where guessing mid-gap is 26% off. Any that it didn't find in the gap (2) count as at its edge. That missed our pass mark, since it lacked over a fifth of the levels. It gave no value for 1 more. As it's run here, against 31 measured levels of 4d and 5d metals on a site (21 in Si or Ge), this method was 0.17 eV off on average, or 13% of the gap (32% at worst), and mostly too high, where guessing mid-gap is 25% off. Any that it didn't find in the gap (6) count as at its edge. That passed our mark. It gave no value for 2 more. The tests of the method as it's run here weren't blind: the calculation, and our rules for which values count, were refined after results on those cases had been seen, though nothing was fitted to them."}, "values": {"stable_charges": null, "transition_levels": null}}}, "explaining_quantities": {"about": "These are for the first supercell, and the charges that came out stable, except those whose energy is only an estimate. Each functional relaxes from the last one's structure, and stops once it's predicted to gain under 8 meV more (16 in r²SCAN, after its first step), so distances may be a few hundredths of an Å off its own minimum, or still the last one's. One k-point can split bonds that should be equal, by as much as 6% for a soft centre in a narrow gap, and so a splitting of that size doesn't show a real distortion. A guest's move off its site may be false too. Orbitals are Kohn–Sham ones at the supercell's one k-point, which misses the band edges, and count from that functional's own valence-band top with no correction for the cell's charge, so they aren't transition levels. The nearest atoms needn't all be bonded.", "host_band_edges_on_r²SCAN's_structure_with_the_mean_potentials_aligned": {"r²SCAN": {"valence_band_top_eV": 0.0, "conduction_band_bottom_eV": 3.41}, "HSE06": {"valence_band_top_eV": -0.56, "conduction_band_bottom_eV": 3.61}}, "r²SCAN": {"moments_and_shares": "within VASP's atomic spheres", "by_charge": {"+5": {"is_settled": false, "nearest_atoms_Å": {"O": [1.86, 1.89, 1.98, 2.0, 2.12]}, "largest_move_of_a_host_atom_Å": 0.91, "the_cell's_moment_μB": 0, "highest_filled_orbital": {"eV": -0.02, "percent_on_the_guest": 0}, "lowest_empty_orbital": {"eV": 2.78, "percent_on_the_guest": 43}}, "+3": {"is_settled": false, "nearest_atoms_Å": {"O": [1.83, 1.93, 2.06, 2.13, 2.14]}, "largest_move_of_a_host_atom_Å": 1.32, "the_cell's_moment_μB": 0, "highest_filled_orbital": {"eV": 0.87, "percent_on_the_guest": 11}, "lowest_empty_orbital": {"eV": 3.23, "percent_on_the_guest": 36}}, "+1": {"is_settled": false, "nearest_atoms_Å": {"O": [1.94, 1.97, 2.04, 2.04, 2.07]}, "largest_move_of_a_host_atom_Å": 1.0, "the_cell's_moment_μB": 0, "highest_filled_orbital": {"eV": 0.98, "percent_on_the_guest": 6}, "lowest_empty_orbital": {"eV": 3.09, "percent_on_the_guest": 41}}}}, "HSE06": {"moments_and_shares": "Hirshfeld's and Voronoi's, in our DFT code", "by_charge": {"+5": {"is_settled": false, "nearest_atoms_Å": {"O": [1.86, 1.89, 1.97, 1.99, 2.12]}, "largest_move_of_a_host_atom_Å": 0.91, "the_cell's_moment_μB": 0, "highest_filled_orbital": {"eV": -0.08, "percent_on_the_guest": 0}, "lowest_empty_orbital": {"eV": 3.57}}, "+3": {"is_settled": false, "nearest_atoms_Å": {"O": [1.82, 1.93, 2.06, 2.12, 2.13]}, "largest_move_of_a_host_atom_Å": 1.3, "the_cell's_moment_μB": 0, "highest_filled_orbital": {"eV": 0.96, "percent_on_the_guest": 10}, "lowest_empty_orbital": {"eV": 4.07, "percent_on_the_guest": 20}}, "+1": {"is_settled": false, "nearest_atoms_Å": {"O": [1.86, 1.93, 2.07, 2.08, 2.08]}, "largest_move_of_a_host_atom_Å": 1.19, "the_cell's_moment_μB": 0, "highest_filled_orbital": {"eV": 1.11, "percent_on_the_guest": 5}, "lowest_empty_orbital": {"eV": 3.99, "percent_on_the_guest": 19}}}}, "DD-RSH-CAM": {"moments_and_shares": "Hirshfeld's and Voronoi's, in our DFT code", "by_charge": {"+5": {"is_settled": false, "nearest_atoms_Å": {"O": [1.86, 1.87, 1.95, 1.97, 2.08]}, "largest_move_of_a_host_atom_Å": 0.96, "the_cell's_moment_μB": 0, "highest_filled_orbital": {"eV": -0.15, "percent_on_the_guest": 0}, "lowest_empty_orbital": {"eV": 4.24, "percent_on_the_guest": 36}}, "+3": {"is_settled": false, "nearest_atoms_Å": {"O": [1.79, 2.05, 2.12, 2.13]}, "largest_move_of_a_host_atom_Å": 1.29, "the_cell's_moment_μB": 0, "highest_filled_orbital": {"eV": 1.07, "percent_on_the_guest": 11}, "lowest_empty_orbital": {"eV": 4.86, "percent_on_the_guest": 29}}, "+1": {"is_settled": false, "nearest_atoms_Å": {"O": [1.83, 2.06, 2.07, 2.08]}, "largest_move_of_a_host_atom_Å": 1.24, "the_cell's_moment_μB": 0, "highest_filled_orbital": {"eV": 1.16, "percent_on_the_guest": 5}, "lowest_empty_orbital": {"eV": 4.72, "percent_on_the_guest": 26}}}}}, "structure": {"host": {"relaxed_in": "r²SCAN", "relaxed_by": "our DFT code", "cell": {"a": 4.844, "c": 7.703}, "sites": [["Te", "4a", 0.0299, 0.0299, 0], ["O", "8b", 0.1388, 0.2619, 0.1841]], "starting_structure": "a measured one from the Crystallography Open Database"}, "defect_in_r²SCAN": {"supercell_vectors_Å": [[-9.689, 0.0, 0.0], [0.0, -9.689, 0.0], [-4.844, -4.844, 7.703]], "the_16_nearest_atoms_from_the_guest_by_charge_Å": {"+5, not settled": [["O", 0.68, -1.66, 0.48], ["O", 1.74, 0.75, -0.06], ["O", -0.57, 1.03, 1.6], ["O", -0.45, -0.92, -1.72], ["O", -2.08, 0.33, -0.25], ["Te", 0.41, 2.67, -1.18], ["Te", -2.59, -0.73, 1.28], ["O", 1.75, 0.3, 2.67], ["Te", 0.56, -2.97, -1.23], ["Te", 3.0, -0.24, 1.34], ["Te", -1.93, -0.4, -2.9], ["O", -0.44, 1.1, -3.33], ["Te", 0.37, 2.02, 2.93], ["O", 0.94, 3.52, 0.4], ["O", 1.72, -2.33, -2.53], ["O", -1.18, -1.47, 3.46]], "+3, not settled": [["O", -1.43, 0.69, -0.92], ["O", -0.22, 1.17, 1.52], ["O", 1.2, -1.66, 0.25], ["O", -0.36, -1.38, -1.58], ["O", 2.01, 0.72, -0.1], ["Te", -2.04, -1.45, 1.46], ["Te", 0.84, 2.62, -1.22], ["Te", -1.52, -0.55, -2.89], ["O", 2.15, 0.15, 2.54], ["O", 0.11, 0.66, -3.27], ["Te", 1.02, -3.0, -1.12], ["Te", 3.23, -0.27, 1.04], ["Te", 0.79, 1.94, 2.94], ["O", -3.5, -1.14, 0.07], ["O", -2.63, -0.01, 2.65], ["O", -0.76, -1.64, 3.33]], "+1, not settled": [["O", -1.69, 0.69, -0.66], ["O", -0.43, 0.93, 1.68], ["O", -0.41, -1.31, -1.51], ["O", 0.91, -1.75, 0.53], ["O", 2.0, 0.51, 0.14], ["Te", 0.92, 2.51, -0.99], ["Te", -2.67, -0.3, 1.03], ["O", -0.29, 0.54, -3.26], ["Te", 0.61, -3.17, -0.78], ["O", 1.83, -0.05, 2.79], ["Te", 3.0, -0.57, 1.43], ["Te", -1.81, -0.65, -2.79], ["O", 0.96, 3.07, 1.47], ["Te", 0.54, 1.86, 3.06], ["O", -0.77, 3.53, -1.32], ["O", 1.81, -2.7, -2.18]]}}}, "notes": {"on all the methods": ["Charges from +5 to −1 were calculated, in a supercell of 48 atoms whose images lie 9.7 Å apart. There, at one mean-value k-point, away from Γ, VASP relaxed 27 defect structures with PBEsol, and then, with r²SCAN, the best at each charge that the defect held. A relaxation stops, often at its first step in the second functional, once it is predicted to gain under 4 meV more in the first or 8 meV in the second (16 after its first step), and that gain is counted. One that runs out of steps may have up to 50 meV left. The size correction (after Kumagai and Oba) uses a static permittivity of 19 to 24 by axis.", "Only its likeliest places were calculated, so a lower one may have been missed.", "A guest that takes a host atom's site, and leaves that atom between the others, can count as this defect too, but the search often misses such forms. The values aren't compared with those of the two as separate defects, which may cost less.", "Only the nearest neighbours are listed, so longer bonds may be left out.", "Every value leaves out spin–orbit coupling, which in r²SCAN narrows the host's gap by 0.09 eV (3%). It is strong in the 5d shell of Ta, so any level or spin that involves that shell is less sure.", "The host was relaxed with its symmetry kept. On a coarser k-mesh that both codes took, VASP's gap with the supercell's PAW files differs from our DFT code's in HSE06 by +0.014 eV (+0.3%), and in DD-RSH-CAM by −0.061 eV (−1.2%). The conduction-band bottom is set by our DFT code's gap, so depths below it from VASP's cells would change by as much against VASP's own.", "DD-RSH-CAM's share of exact exchange comes from the electronic permittivity in r²SCAN, and wasn't made self-consistent. Fitted to the screening in the random-phase approximation on r²SCAN's bands, its inverse range is 1.34 Å⁻¹.", "The search can miss a lower structure. In the quickest 59 settled defects of a random sample, twelve further random starting structures at each charge that they held lowered the least energy at some Fermi level by over 0.1 eV in 8, in r²SCAN's first supercell, and by up to 1.3 eV (26% of that gap). This record's search had no such random structures.", "To scale any error here, 0.1 eV is 2.4% of this crystal's gap in HSE06. The tests and other runs of ours that the methods' notes cite mostly used earlier builds of the programs."], "on r²SCAN": ["The band edges are HSE06's, by our DFT code, 4.2 eV apart, with the top placed by VASP. Aligned by the mean electrostatic potential, HSE06's valence-band top lies 0.56 eV below r²SCAN's, and its conduction-band bottom 0.20 eV above r²SCAN's, whose gap is 3.41 eV with the supercell's settings. Unless it is said below, a deep level stays put while those edges move, so its depth changes by that edge's shift.", "The defect's levels aren't settled, since at a charge of +5, +1, 0 and −1 a rearrangement reached the far half of the cell. Started from the same rearrangement, the perfect supercell gains nothing that matters in PBEsol, so the rearrangement is the defect's own, and reaches too far for this cell.", "The study goes on without counting those runs of the defect, so none of the numbers below is settled. That leaves no calculated state at a charge of 0 and −1, though one there may be stable. It may lie far lower, so any formation energy below may be far too high, and any charge beyond those that were calculated is a guess. It takes more than one electron at once (negative U), and there the charge +4 lies 0.26 eV higher. (+3/+1) lies 2.76 eV above the valence-band top and 1.41 eV below the conduction-band bottom. It takes more than one electron at once, but there the charge +2 lies 0.08 eV higher, so near that a negative U isn't shown. (+1/0) isn't settled: at a charge of 0, a state that holds its electron may be missing. It isn't known whether the defect can turn negative.", "At a charge of +3, it has 5 O at 1.83 to 2.14 Å, and one Te atom has moved 1.3 Å away from it. At a charge of +1, it has 5 O at 1.94 to 2.07 Å, and 2 O atoms have moved 0.9 to 1.0 Å off their sites. At a charge of +5, it has 5 O at 1.86 to 2.12 Å, and one O atom has moved 0.9 Å towards it.", "Where the energy is below zero, the defect would form until it had moved the Fermi level.", "At a charge of +5 the defect can capture an electron from the conduction-band bottom, which frees 2.39 eV. Its luminescence isn't settled, since its levels aren't, so these numbers are only for information. The atoms then move, by 11.5 amu^½ Å in mass-weighted distance, and give 1.15 eV to phonons, so the emission peaks at 1.24 eV. Of that relaxation, 0.13 eV is the correction for the cell's size, mostly for the ions' polarisation beyond it. The motion and its forces are only those within the cell. By the forces that set off that motion, the phonons' mean energy is 36 meV, and so the Huang–Rhys factor is 32. That makes the band 0.48 eV wide at half its height in the cold, and 0.62 eV at 300 K. The two states' parabolas cross 0.34 eV up, which is the classical barrier to capture without light. Any error in HSE06's gap passes into these energies. This capture is at the level (+5/+4), 1.78 eV above the valence-band top and 2.39 eV below the conduction-band bottom. That isn't among the levels above, since the state at a charge of +4 misses being stable by 0.26 eV where it comes nearest. In that state, with one unpaired electron and 35% of the atoms' spin on one Te, it has 5 O at 1.86 to 2.11 Å, and one Te atom has moved 1.2 Å away from it.", "At a charge of +5, +3, +1, 0 and −1 at least one starting structure didn't settle, or moved atoms too far out for this cell, and is left out. Where Ta has a partly filled d or f shell, its levels are less sure, since r²SCAN misplaces such a shell. At a charge of +5 the correction for the cell's size is 3.0 eV. It takes the charge as a point, and hasn't been tested here at so high a charge, so what rests on that state is less sure than usual.", "These further numbers aren't settled. States at a charge of +5, +1, 0 and −1 aren't counted, since a rearrangement reached the far half of the cell. If they are counted, then by r²SCAN's own states, at +5, +4, +3, +2, +1, 0 and −1, (+5/+3) lies 1.96 eV above the valence-band top, (+3/+1) lies 1.76 eV below the conduction-band bottom, (+1/−1) lies 1.03 eV below the conduction-band bottom, the metastable (+1/0) lies 0.28 eV below the conduction-band bottom and the uncounted state at a charge of 0 misses being stable by 0.75 eV.", "The chemical potentials rest on energies at 0 K in r²SCAN, by our DFT code, of the elements, the host and any competing phases, each relaxed within its symmetry and searched for lower magnetic states in small cells. Those phases were picked from lists of known and predicted crystals by earlier calculations and learned potentials' estimates, so one may have been missed. Unmeasured cells that seem to be only the host with a little of the guest weren't counted.", "The potentials depend on a compound of which our lists have no measured structure. If it isn't really so stable, the defect would usually cost less."], "on HSE06": ["The defect's levels aren't settled, since at a charge of +5, +1, 0 and −1 a rearrangement reached the far half of the cell. Started from the same rearrangement, the perfect supercell gains nothing that matters in PBEsol, so the rearrangement is the defect's own, and reaches too far for this cell. The study goes on without counting those runs of the defect, so none of the numbers below is settled. That leaves no calculated state at a charge of 0 and −1, though one there may be stable. It may lie far lower, so any formation energy below may be far too high, and any charge beyond those that were calculated is a guess.", "Our DFT code then relaxed the perfect cell and ten of the defect's structures in HSE06, on the same lattice. The perfect cell's atoms moved by up to 0.02 Å, which gained 0.09 eV, and the defect's structures were given the same moves beforehand. The valence-band top and the gap of 4.20 eV are HSE06's by our DFT code for the crystal's own cell, whose atoms were relaxed likewise, but on a k-mesh and with its symmetry kept. That widened the gap by 0.03 eV.", "At each structure's end our DFT code searched for a lower electronic state, with the net spin free. The atoms were held in that search, so it can miss a state that is lower only once they have moved. For the states that count it found none more than 0.03 eV lower.", "At a charge of +1 the defect was also relaxed from the structure and spin that it has in DD-RSH-CAM, which gave the state that counts, whose gain on relaxing is from there.", "It takes more than one electron at once (negative U), and there the charge +4 lies 0.37 eV higher. (+3/+1) lies 2.69 eV above the valence-band top and 1.51 eV below the conduction-band bottom. It takes more than one electron at once (negative U), and there the charge +2 lies 0.11 eV higher. (+1/0) isn't settled: at a charge of 0, a state that holds its electron may be missing. It isn't known whether the defect can turn negative.", "At a charge of +3, it has 5 O at 1.82 to 2.13 Å, and one Te atom has moved 1.3 Å away from it. At a charge of +5, it has 5 O at 1.86 to 2.12 Å, and one O atom has moved 0.9 Å towards it. At a charge of +1, it has 5 O at 1.86 to 2.08 Å, and 2 O atoms have moved 1.0 to 1.2 Å off their sites.", "The defect's own relaxation in HSE06 gained 0.07 eV at +5, 0.05 eV at +4, 0.05 eV at +3, 0.06 eV at +2 and 0.15 eV at +1.", "At a charge of +5 the defect can capture an electron from the conduction-band bottom, which frees 2.35 eV. Its luminescence isn't settled, since its levels aren't, so these numbers are only for information. The atoms then move, by 11.3 amu^½ Å in mass-weighted distance, and give 1.07 eV to phonons, so the emission peaks at 1.29 eV. Of that relaxation, 0.13 eV is the correction for the cell's size, mostly for the ions' polarisation beyond it. The motion and its forces are only those within the cell. By the forces that set off that motion, the phonons' mean energy is 42 meV, and so the Huang–Rhys factor is 25. That makes the band 0.50 eV wide at half its height in the cold, and 0.61 eV at 300 K. The two states' parabolas cross 0.39 eV up, which is the classical barrier to capture without light. Any error in HSE06's gap passes into these energies. This capture is at the level (+5/+4), 1.84 eV above the valence-band top and 2.35 eV below the conduction-band bottom. That isn't among the levels above, since the state at a charge of +4 misses being stable by 0.37 eV where it comes nearest. In that state, with one unpaired electron and 40% of the atoms' spin on one Te, it has 5 O at 1.83 to 2.10 Å, and one Te atom has moved 1.2 Å away from it.", "At a charge of +5, +3, +1, 0 and −1 at least one starting structure didn't settle, or moved atoms too far out for this cell, and is left out. Where Ta has a partly filled d or f shell, its levels are less sure, since its starting structures and spins come from semilocal functionals, and a hybrid too can misplace such a shell. At a charge of +5 the correction for the cell's size is 1.8 eV. It takes the charge as a point, and hasn't been tested here at so high a charge, so what rests on that state is less sure than usual.", "These further numbers aren't settled. States at a charge of +5, +1, 0 and −1 aren't counted, since a rearrangement reached the far half of the cell before the hybrid's own relaxation. If they are counted, then by HSE06's own states, at +5, +4, +3, +2, +1, 0 and −1, (+5/+3) lies 1.88 eV above the valence-band top, (+3/+1) lies 1.86 eV below the conduction-band bottom, (+1/−1) lies 1.09 eV below the conduction-band bottom, the metastable (+1/0) lies 0.27 eV below the conduction-band bottom and the uncounted state at a charge of 0 misses being stable by 0.82 eV."], "on DD-RSH-CAM": ["The defect's levels aren't settled, since at a charge of +5, +1, 0 and −1 a rearrangement reached the far half of the cell. Started from the same rearrangement, the perfect supercell gains nothing that matters in PBEsol, so the rearrangement is the defect's own, and reaches too far for this cell. The study goes on without counting those runs of the defect, so none of the numbers below is settled. That leaves no calculated state at a charge of 0 and −1, though one there may be stable. It may lie far lower, so any formation energy below may be far too high, and any charge beyond those that were calculated is a guess.", "Our DFT code then relaxed the perfect cell and ten of the defect's structures in DD-RSH-CAM, on the same lattice. The perfect cell's atoms moved by up to 0.05 Å, which gained 0.74 eV, and the defect's structures were given the same moves beforehand. The valence-band top and the gap of 4.97 eV are DD-RSH-CAM's by our DFT code for the crystal's own cell, whose atoms were relaxed likewise, but on a k-mesh and with its symmetry kept. That widened the gap by 0.08 eV. DD-RSH-CAM's share of exact exchange falls from 100% at short range to 20% at long range, which is the inverse of the crystal's electronic permittivity, and is half way between at 0.4 Å.", "At each structure's end our DFT code searched for a lower electronic state, with the net spin free. The atoms were held in that search, so it can miss a state that is lower only once they have moved. For the states that count it found none more than 0.03 eV lower.", "At a charge of +1 the defect was also relaxed from the structure and spin that it has in HSE06, which gave no clearly lower state that it holds tightly.", "It takes more than one electron at once (negative U), and there the charge +4 lies 0.37 eV higher. (+3/+1) lies 3.19 eV above the valence-band top and 1.78 eV below the conduction-band bottom. It takes more than one electron at once, but there the charge +2 lies 0.04 eV higher, so near that a negative U isn't shown. (+1/0) isn't settled: at a charge of 0, a state that holds its electron may be missing. It isn't known whether the defect can turn negative.", "That puts (+5/+3) 2.65 eV and (+3/+1) 1.41 eV below HSE06's conduction-band bottom.", "At a charge of +3, it has 5 O at 1.79 to 2.13 Å, and one Te atom has moved 1.3 Å away from it. At a charge of +5, it has 5 O at 1.86 to 2.08 Å, and one O atom has moved 1.0 Å towards it. At a charge of +1, it has 5 O at 1.83 to 2.08 Å, and 2 O atoms have moved 1.0 to 1.2 Å off their sites.", "The defect's own relaxation in DD-RSH-CAM gained 0.26 eV at +5, 0.22 eV at +4, 0.20 eV at +3, 0.23 eV at +2 and 0.46 eV at +1.", "At a charge of +5 the defect can capture an electron from the conduction-band bottom, which frees 2.68 eV. Its luminescence isn't settled, since its levels aren't, so these numbers are only for information. The atoms then move, by 11.0 amu^½ Å in mass-weighted distance, and give 0.97 eV to phonons, so the emission peaks at 1.71 eV. Of that relaxation, 0.17 eV is the correction for the cell's size, mostly for the ions' polarisation beyond it. The motion and its forces are only those within the cell. By the forces that set off that motion, the phonons' mean energy is 58 meV, and so the Huang–Rhys factor is 17. That makes the band 0.56 eV wide at half its height in the cold, and 0.62 eV at 300 K. The two states' parabolas cross 0.76 eV up, which is the classical barrier to capture without light. Any error in DD-RSH-CAM's gap passes into these energies. This capture is at the level (+5/+4), 2.29 eV above the valence-band top and 2.68 eV below the conduction-band bottom. That isn't among the levels above, since the state at a charge of +4 misses being stable by 0.37 eV where it comes nearest. In that state, with one unpaired electron and 41% of the atoms' spin on one Te, it has 5 O at 1.82 to 2.09 Å, and one Te atom has moved 1.2 Å away from it.", "At a charge of +5, +3, +1, 0 and −1 at least one starting structure didn't settle, or moved atoms too far out for this cell, and is left out. Where Ta has a partly filled d or f shell, its levels are less sure, since its starting structures and spins come from semilocal functionals, and a hybrid too can misplace such a shell. At a charge of +5 the correction for the cell's size is 1.8 eV. It takes the charge as a point, and hasn't been tested here at so high a charge, so what rests on that state is less sure than usual.", "These further numbers aren't settled. States at a charge of +5, +1, 0 and −1 aren't counted, since a rearrangement reached the far half of the cell before the hybrid's own relaxation. If they are counted, then by DD-RSH-CAM's own states, at +5, +4, +3, +2, +1, 0 and −1, (+5/+3) lies 2.32 eV above the valence-band top, (+3/+1) lies 2.21 eV below the conduction-band bottom, (+1/−1) lies 1.38 eV below the conduction-band bottom, the metastable (+1/0) lies 0.39 eV below the conduction-band bottom and the uncounted state at a charge of 0 misses being stable by 0.99 eV."]}, "run_times": ["HSE06 single point, with a search for lower states, in our DFT code, 2 runs (48 to 49 atoms): 151 to 612 s each on 8 vCPUs (AMD EPYC, Intel Xeon).", "HSE06 relaxation, with a search for lower states, in our DFT code, 11 runs (48 to 49 atoms): 140 to 1,227 s each on 8 vCPUs (AMD EPYC, Intel Xeon).", "HSE06 band edges of the host in our DFT code (12 atoms): 13 s on 16 vCPUs (AMD EPYC).", "HSE06 relaxation of the host's own cell in our DFT code (12 atoms): 64 s on 8 vCPUs (Intel Xeon).", "HSE06 band edges of the host in our DFT code (12 atoms): 73 s on 8 vCPUs (Intel Xeon).", "DD-RSH-CAM single point, with a search for lower states, in our DFT code, 2 runs (48 to 49 atoms): 201 to 852 s each on 8 vCPUs (AMD EPYC, Intel Xeon).", "DD-RSH-CAM relaxation, with a search for lower states, in our DFT code, 12 runs (48 to 49 atoms): 189 to 2,564 s each on 8 vCPUs (AMD EPYC, Intel Xeon).", "DD-RSH-CAM band edges of the host in our DFT code (12 atoms): 32 s on 16 vCPUs (AMD EPYC).", "DD-RSH-CAM relaxation of the host's own cell in our DFT code (12 atoms): 380 s on 8 vCPUs (Intel Xeon).", "DD-RSH-CAM band edges of the host in our DFT code (12 atoms): 66 s on 8 vCPUs (AMD EPYC)."]}